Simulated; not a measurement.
{"formula": "BaSrCa2Sb2O", "space_group": "I4mm", "property": "Pockels effect", "method": {"name": "r²SCAN perturbation theory for χ⁽²⁾, the Raman tensors and the Born charges, and r²SCAN+rVV10 finite displacements for the vibrations at Γ, in a clamped cell at 0 K and at low optical frequency", "program": "The DFT code, with our own scripts for combining those by Veithen, Gonze and Ghosez's formula", "known_error": "In our tests on three crystals whose gaps in r²SCAN are under 1.5 eV, CdSe's r was 0.9 times the measured one, GaAs's 1.4 times, and CuCl's had the wrong sign."}, "notes": ["r is in Voigt's notation, with x, y and z along a, b and c. Symmetry gives the entries that aren't listed, and all change sign in the inverted crystal.", "Each largest value is over all polarisations of the light and directions of the field. The field's sense, which isn't given, is the one that makes r positive, and its parts' signs follow that.", "A field E changes the refractive index n by −n³rE/2.", "The values leave out spin–orbit coupling.", "The remaining notes are on the crystal's structure and ground state.", "Without spin–orbit coupling, a narrow gap in r²SCAN+rVV10 of a compound of Sb, Te, Hg or Tl can be too wide as well as too narrow.", "With spin–orbit coupling a gap in r²SCAN+rVV10 is usually too narrow, so it needn't be nearer the real one than the gap without."], "structure": {"cell": {"a": 4.823, "c": 17.336}, "sites": [["Ba", "2a", 0, 0, 0], ["Sr", "2a", 0, 0, 0.3303], ["Ca", "4b", 0, 0.5, 0.1719], ["Sb", "2a", 0, 0, 0.5415], ["Sb", "2a", 0, 0, 0.8003], ["O", "2a", 0, 0, 0.1794]], "relaxed_in": "r²SCAN+rVV10", "starting_structure": "a calculated one from the Open Quantum Materials Database"}, "values": {"largest_r_pm_per_V": 2.92, "largest_n3r_pm_per_V": 66.0, "largest_n3r_over_the_permittivity_along_the_field_pm_per_V": 3.98, "of_the_largest_r": {"light_polarised": "at θ = 90° from z, at any φ", "field": "along c", "electrons_part_pm_per_V": 0.83, "ions_part_pm_per_V": 2.08, "clamped_permittivity_along_the_field": 16.6, "vibrations_that_give_most": [{"frequency_cm-1": 93, "part_pm_per_V": 1.92, "kinetic_energy": "59% on Ba and 34% on Sb"}]}, "r_pm_per_V": {"r13": -2.92, "r51": -1.57, "r33": 1.47}, "electrons_parts_pm_per_V": {"r13": -0.83, "r51": -0.95, "r33": -0.2}, "ions_parts_pm_per_V": {"r13": -2.08, "r51": -0.62, "r33": 1.67}, "refractive_indices_for_light_polarised": {"across c": 2.829, "along c": 2.649}}, "ground_state": {"method": "r²SCAN+rVV10", "program": "dft", "energy_above_hull_meV_per_atom": 4, "magnetic_order": "none"}, "notes_on_the_results": {"notes": ["The electrons' response keeps r²SCAN's own gap, which is about 1.0 eV on its k-mesh, though a mesh can miss the band edges. The cell is clamped, as above its acoustic resonances, so the part that a piezoelectric strain adds is left out.", "The product n³r is largest for about the same light and field as r.", "The ratio of n³r to the clamped permittivity along the field is largest for about the same light and field as r."]}, "run_times": {"this_property": ["r²SCAN DFPT Raman tensors and χ⁽²⁾ with their ground state (7 atoms, 5×5×5 k-mesh, 11×11×11 k-mesh for the density and further k-points of its own for the field's response): 9.9 min on 16 vCPUs (Intel Xeon).", "r²SCAN+rVV10 finite-difference Γ-point phonons with their ground state (7 atoms, 147 k-points): 67 s on 16 vCPUs (AMD EPYC).", "r²SCAN DFPT permittivity and Born charges with their ground state (7 atoms, 147 k-points, 588-point k-mesh for the density and further k-points of its own for the field's response): 48 s on 16 vCPUs (AMD EPYC).", "Together these used 3.2 vCPU-hours."]}}